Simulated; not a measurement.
{"formula": "MgIr3B", "space_group": "R-3m", "property": "electric field gradients and quadrupole couplings", "method": {"name": "r²SCAN", "program": "dft", "known_error": "These runs use's own PAW data, which differ from the ground state's."}, "notes": ["The gradients are for atoms at rest. Vzz is the tensor's principal value of largest size. A coupling is the size of eQVzz/h, for the isotope's tabulated quadrupole moment Q (Stone, IAEA, INDC(NDS)-0833, 2021).", "Spin–orbit coupling is left out, which can move the gradients at and beside Ir. In our tests it moved some heavy elements' by next to nothing, and Bi's in Bi₂Se₃ by over half."], "caution": "Some of these results are doubtful; see the notes after them.", "values": {"sites": {"Mg": {"Vzz_1e21_V_per_m2": 1.83, "asymmetry": 0.0, "isotope": "25Mg", "quadrupole_coupling_size_MHz": 8.79, "highest_NQR_line_MHz": 2.64}, "Ir": {"Vzz_1e21_V_per_m2": -21.9, "asymmetry": 0.71, "Vzz_axis": "at 34° to its shortest bond (to B)", "isotope": "191Ir", "quadrupole_coupling_size_MHz": 432, "highest_NQR_line_MHz": 233}, "B": {"Vzz_1e21_V_per_m2": -0.36, "asymmetry": 0.0, "isotope": "11B", "quadrupole_coupling_size_MHz": 0.357, "highest_NQR_line_MHz": 0.179}}}, "structure": {"cell": {"a": 5.558, "c": 15.454}, "sites": [["Mg", "6c", 0, 0, 0.1017], ["Ir", "18h", 0.1626, 0.8374, 0.4238], ["B", "6c", 0, 0, 0.3293]], "relaxed_in": "r²SCAN", "starting_structure": "a calculated one from the Alexandria database"}, "ground_state": {"method": "r²SCAN", "program": "dft", "energy_above_hull_meV_per_atom": 62, "magnetic_order": "none"}, "notes_on_the_results": {"notes": ["By Löwdin's projections in the DFT code, Ir's d orbitals hold 8.04 electrons, and dxy + dx²−y² − (dxz + dyz)/2 − dz² is +0.14, with z along the axis of Vzz. These counts move charge from anions to cations, so they compare only between sites with like neighbours, and to about 0.03 electron. A positive imbalance makes Vzz more positive, but uneven p orbitals, which aren't counted, often outweigh it.", "The gradient at Ir is less sure than the known error says.", "At Mg and B, a coarser mesh of k-points may change the gradient by up to a quarter, or by 0.04 × 10²¹ V/m² where it is small."]}, "run_times": {"this_property": ["r²SCAN single point with electric field gradients (10 atoms, 15×15×15 k-mesh): 81 s on 4 vCPUs (Intel Xeon).", "r²SCAN single point with electric field gradients on a coarser k-mesh as a check (10 atoms, 12×12×12 k-mesh): 44 s on 4 vCPUs (Intel Xeon).", "r²SCAN single point (10 atoms, 9×9×9 k-mesh): 40 s on 4 vCPUs (Intel Xeon).", "Together these used 11 vCPU-minutes."]}}